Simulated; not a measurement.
{"formula": "Ba2La2Se5", "space_group": "Cmce", "property": "Bader charges", "method": {"name": "r²SCAN+rVV10, with Bader's analysis of the density", "program": "our DFT code", "known_error": "In our tests on over 100 crystals, our DFT code's and VASP's mean charges of an element differed by 0.01 e in the median, and by about 0.3 e at most, in perchlorates, where our DFT code's match a calculation with all the electrons."}, "notes": ["Sites are numbered by element in the order of the structure's list, and are given only where an element's atoms differ by 0.05 e or more.", "A Bader charge is not an oxidation state: in a salt it's usually smaller, and in an alloy it also counts how the atoms share the space.", "Our own script averages the atoms' charges, and gives any maximum of the density on a bond between two like atoms of a non-metal or metalloid to those atoms.", "The remaining notes are on the crystal's structure and ground state.", "The gap in r²SCAN+rVV10 is typically 20 to 30% too narrow, by our tests."], "structure": {"cell": {"a": 15.768, "b": 8.296, "c": 8.306}, "sites": [["Ba", "8d", 0.2, 0, 0], ["La", "8f", 0, 0.1594, 0.3401], ["Se", "4a", 0, 0, 0], ["Se", "16g", 0.1266, 0.1526, 0.6508]], "relaxed_in": "r²SCAN+rVV10", "starting_structure": "a calculated one from the Alexandria database"}, "values": {"mean_charges_e": {"Ba": 1.43, "La": 1.83, "Se": -1.3}, "charges_of_unlike_sites_e": {"Se1": -1.26, "Se2": -1.31}, "mean_basin_volumes_Å3": {"Ba": 27.7, "La": 21.6, "Se": 34.6}}, "ground_state": {"method": "r²SCAN+rVV10", "program": "our DFT code", "energy_above_hull_meV_per_atom": 6, "magnetic_order": "none"}, "run_times": {"this_property": ["Our DFT code, r²SCAN+rVV10 single point with Bader charges (18 atoms, 90 k-points): 20 s on 16 vCPUs (AMD EPYC)."]}}